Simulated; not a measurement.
{"formula": "Ba3NdRu2O9", "space_group": "P6_3/m", "property": "Bader charges", "method": {"name": "r²SCAN, with Bader's analysis of the density", "program": "our DFT code", "known_error": "In our tests on ten compounds of lanthanides with 4f in the core, our DFT code's charge on the lanthanide was 0.03 to 0.08 e higher than VASP's, and no other element's differed by more."}, "notes": ["A Bader charge is not an oxidation state: in a salt it's usually smaller, and in an alloy it also counts how the atoms share the space.", "Our own script averages the atoms' charges, and gives any maximum of the density on a bond between two like atoms of a non-metal or metalloid to those atoms.", "The remaining notes are on the crystal's structure and ground state.", "Nd is calculated as trivalent, with its 4f electrons held in the core, so their moment and levels are left out. Its PAW file is pslibrary's, regenerated with an added f projector that was set by agreement with VASP.", "r²SCAN can choose the wrong magnetic order, or give one to a crystal that really has none."], "caution": "The crystal's structure or ground state is in some doubt; see the notes after the results.", "values": {"mean_charges_e": {"Ba": 1.61, "Nd": 2.16, "Ru": 1.94, "O": -1.21}, "mean_basin_volumes_Å3": {"Ba": 23.5, "Nd": 15.7, "Ru": 9.9, "O": 13.6}}, "structure": {"cell": {"a": 5.962, "c": 14.855}, "sites": [["Ba", "2a", 0, 0, 0.25], ["Ba", "4f", "1/3", "2/3", 0.1068], ["Nd", "2b", 0, 0, 0], ["Ru", "4f", "1/3", "2/3", 0.664], ["O", "6h", 0.4928, 0.0224, 0.25], ["O", "12i", 0.1574, 0.3558, 0.5936]], "relaxed_in": "r²SCAN", "starting_structure": "a measured one from the Crystallography Open Database"}, "ground_state": {"method": "r²SCAN", "program": "our DFT code", "energy_above_hull_meV_per_atom": 0, "magnetic_order_without_4f_moments": "antiferromagnetic"}, "notes_on_the_results": {"notes": ["The remaining notes are on the crystal's structure and ground state.", "The crystal's relaxation began in space group C2/c with 30 atoms in the primitive cell, and ended within 0.03 Å of the higher symmetry of space group P6_3/m.", "Without a U, the gap in r²SCAN of a compound with moments on an open d shell can be several times too narrow.", "The ground state leaves out spin–orbit coupling, which is strong on Ru, and can change or remove the moments, and with them the order and any gap."]}, "run_times": {"this_property": ["Our DFT code, r²SCAN single point with Bader charges (60 atoms, 48 k-points, spin-polarised): 4.4 min on 16 vCPUs (AMD EPYC)."]}}